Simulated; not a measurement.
{"formula": "Sr2TiO4", "space_group": "I4/mmm", "property": "the electronic and static permittivities, Born charges and optical vibrations at Γ", "method": {"name": "the dielectric response, starting from the crystal as relaxed in PBE", "program": "our DFT code", "run_in": "PBE", "as_run": ["Our DFT code calculated the response to a field and the vibrations at Γ by perturbation theory in PBE, for the relaxed crystal."], "by_quantity": ["birefringence: PBE, of the electrons alone, at long wavelengths; in size", "refractive index: PBE, of the electrons alone, at long wavelengths"], "in_general": "Perturbation theory gives the electronic permittivity and, except in most magnets, the Born charges. Where it can't take the ground state's functional, another stands in. Harmonic vibrations give the ions' part. Against measurements, r²SCAN's electronic permittivity was typically 5% off (HSE06's 2%), at worst 31% high or 66% low, and the top frequency 3%. Across 120 crystals, r²SCAN's static permittivity was typically 4% off below 20, and 21% above. Our DFT code gives the electrons' response and force constants. A repeat uses VASP. Our own scripts take slopes where runs give only forces or Berry phases, impose symmetry and sum rules, find the modes, and apply Gonze and Lee's formulas."}, "notes": ["Our DFT code calculated the response to a field and the vibrations at Γ by perturbation theory in PBE, for the relaxed crystal."], "values": {"electronic_permittivity": 4.97, "static_permittivity": 124.9, "refractive_index": 2.23, "birefringence": 0.07, "lowest_optical_vibration_at_Γ_in_cm⁻¹": 94, "highest_vibration_at_Γ_without_the_longitudinal_shift_in_cm⁻¹": 537, "highest_vibration_at_Γ_with_the_longitudinal_shift_in_cm⁻¹": 688}, "structure": {"cell": {"a": 3.92, "c": 12.653}, "sites": [["Sr", "4e", 0, 0, 0.3547], ["Ti", "2a", 0, 0, 0], ["O", "4c", 0, 0.5, 0], ["O", "4e", 0, 0, 0.1582]], "relaxed_in": "PBE", "starting_structure": "a measured one from the Crystallography Open Database"}, "notes_on_the_results": {"notes": ["Electronic permittivity ε∞, with the ions held: 5.07 in the plane of a and b and 4.76 along c, with a mean of 4.97. Well below the gap and above the vibrations, the mean gives a refractive index of 2.230, and the birefringence is 0.070, with the lower index for a field along c.", "Born charges in e, as means over directions: Sr +2.49, Ti +6.38 (principal values +5.14, +7.00 and +7.00), O1 −3.03 (principal values −5.56, −2.03 and −1.51), O2 −2.65 (principal values −3.78, −2.08 and −2.08).", "Static permittivity, with the ions free and the cell held: 176 in the plane of a and b and 21.8 along c, with a mean of 125. Of the 120 that the ions add to the mean, 109 comes from the vibration at 94 cm⁻¹ (kinetic energy 77% O, 12% Sr and 11% Ti). The polar vibrations' mean frequency, weighted by what each adds and taken over inverse squares, is 98 cm⁻¹.", "Optical vibrations at Γ, without the longitudinal shift, in cm⁻¹: 94* (×2), 107 (×2), 164* (×2), 194, 199*, 222* (×2), 265 (×2), 297, 323*, 469*, 517* (×2), 537. Those marked * are infrared-active. The lowest one's kinetic energy is 77% O, 12% Sr and 11% Ti, and the highest one's 99% O. With the field that a long polar wave brings, the highest frequency in any direction is 688 cm⁻¹, and that vibration's kinetic energy is 82% O and 16% Ti."]}, "run_times": {"this_calculation": ["Our DFT code, PBE DFPT Γ-point phonons, permittivity and Born charges with their ground state (7 atoms, 147 k-points, 256-point k-mesh for the field's response in a reduced basis): 1.7 min on 4 vCPUs (Intel Xeon)."]}}